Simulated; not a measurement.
{"formula": "GaZr4N3", "space_group": "P6_3/mmc", "property": "plasma frequency and Fermi velocity", "method": {"name": "r²SCAN", "program": "The DFT code and BoltzTraP2 26.3.1", "known_error": "In our tests on 28 metals, its plasma frequencies missed the measured ones by 13% in the median and were mostly too high, most of all in the magnets Fe and FeSn, at 1.7 and 2.6 times the measured."}, "notes": ["BoltzTraP2 interpolated the bands from 616 irreducible k-points. The sums over the Fermi surface are at 300 K, without spin–orbit coupling. The plasma frequency is Drude's, unscreened. All electrons are taken to have one mean free path λ, which isn't calculated. Correlations that make electrons heavier are left out."], "values": {"plasma_frequency_eV": 2.95, "rms_fermi_velocity_1e5_m_per_s": 4.35, "resistivity_times_mean_free_path_1e-16_ohm_m2": 26.0, "lowest_plasma_frequency_eV": 2.93, "highest_plasma_frequency_eV": 3.0, "resistivity_times_mean_free_path_along_best_axis_1e-16_ohm_m2": 24.7, "resistivity_times_mean_free_path_along_worst_axis_1e-16_ohm_m2": 26.8}, "structure": {"cell": {"a": 3.249, "c": 24.63}, "sites": [["Ga", "2c", "1/3", "2/3", 0.25], ["Zr", "4e", 0, 0, 0.159], ["Zr", "4f", "1/3", "2/3", 0.0553], ["N", "2a", 0, 0, 0], ["N", "4f", "1/3", "2/3", 0.6069]], "relaxed_in": "r²SCAN", "starting_structure": "a calculated one from the Open Quantum Materials Database"}, "ground_state": {"method": "r²SCAN", "program": "dft", "energy_above_hull_meV_per_atom": 33, "magnetic_order": "none"}, "notes_on_the_results": {"notes": ["The plasma frequency is 2.93 eV in the ab plane and 3.00 along c, with a root mean square of 2.95.", "The resistivity times λ is 26.8 × 10⁻¹⁶ Ω m² in the ab plane and 24.7 along c, with a harmonic mean of 26.0."]}, "run_times": {"this_property": ["r²SCAN single point with band energies, 7 runs (16 atoms, 288 k-points): from 8 s (bands at 48 k-points) to 25 s (bands at 616 k-points) on 16 vCPUs (AMD EPYC), summing to 1.8 min.", "BoltzTraP2, band interpolation and Boltzmann transport, 4 runs (16 atoms): from 4 s (9 bands, 88 irreducible k-points) to 7 s (10 bands, 616 irreducible k-points) on 4 vCPUs (AMD EPYC), summing to 22 s.", "Together these used 30 vCPU-minutes."]}}